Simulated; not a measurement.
{"formula": "Ti3Co4Ga", "space_group": "R-3m", "property": "orbital make-up of the electronic states", "method": {"name": "r²SCAN, with Löwdin's projections of the states", "program": "our DFT code", "known_error": "In our tests on 61 crystals, our DFT code and VASP agreed within 0.05 eV on a centre and 1 point on a share nine times in ten, but another choice of orbitals often changes a share by 10 to 60% of itself, and typically moves a centre by 0.1 eV, or by 0.3 for an early metal's d and 0.7 for a metal's p."}, "notes": ["Our DFT code projects the states on free atoms' orbitals, made orthogonal by Löwdin's method, and our own script averages over energy, so counts and shares are approximate.", "A shell's centre is the mean energy of the middle 80% of its filled states, over all its element's atoms, and its marks are the means around their 10% and 90% points. Its count includes its share of the bonds, so a formally empty shell has one too.", "Energies are from the Fermi level, and states are counted down to −12 eV, or −17 for Ti 3d, Ga 4s and Ga 4p. A shell may have gaps between its marks, so its centre is a mean and needn't be a level. Weight in a distant band can pull a mark far out, and the centre too.", "Densities of states are of both spins, and are converged to about 5%, except beside narrow peaks and in dips. Those at the Fermi level are averaged over about 0.1 eV, so beside a steep edge they take in its tail.", "The rest of the states lies in shells that aren't named, such as most elements' outer s, or in no orbital, as between the atoms. Most metals' empty p shells aren't projected on, so their neighbours' counts and shares take in part of that weight.", "The remaining notes are on the crystal's structure and ground state.", "r²SCAN can give a metal moments that are too large, or that the real one lacks, and can choose the wrong order."], "structure": {"cell": {"a": 4.156, "c": 20.525}, "sites": [["Ti", "3a", 0, 0, 0], ["Ti", "6c", 0, 0, 0.2458], ["Co", "6c", 0, 0, 0.1225], ["Co", "6c", 0, 0, 0.3733], ["Ga", "3b", 0, 0, 0.5]], "relaxed_in": "r²SCAN", "starting_structure": "a calculated one from the Alexandria database"}, "values": {"filled_shells": {"Ti 3d": {"electrons_per_atom": 2.9, "centre_eV": -2.38, "lower_mark_eV": -4.3, "upper_mark_eV": -0.7}, "Co 3d": {"electrons_per_atom": 7.8, "centre_eV": -2.35, "lower_mark_eV": -3.8, "upper_mark_eV": -1.1}, "Ga 4s": {"electrons_per_atom": 1.2, "centre_eV": -7.53, "lower_mark_eV": -9.1, "upper_mark_eV": -3.2}, "Ga 4p": {"electrons_per_atom": 2.8, "centre_eV": -3.5, "lower_mark_eV": -5.7, "upper_mark_eV": -0.8}}, "states_at_the_fermi_level_per_eV_per_atom": 0.28, "mean_states_per_eV_per_atom_in_ranges_from_the_fermi_level": {"−1.5 to 0 eV": 0.84, "−0.3 to 0 eV": 0.3, "0 to 0.3 eV": 0.33, "0 to 1.5 eV": 0.93}, "shares_at_the_fermi_level_percent": {"Ti 3d": 51, "Co 3d": 25, "Ga 4p": 8, "Ga 4s": 1, "the rest": 16}, "states_at_the_fermi_level_per_eV_per_atom_of_its_element": {"Ti 3d": 0.38, "Co 3d": 0.14, "Ga 4s": 0.013, "Ga 4p": 0.19}}, "ground_state": {"method": "r²SCAN", "program": "our DFT code", "energy_above_hull_meV_per_atom": 0, "magnetic_order": "ferromagnetic"}, "notes_on_the_results": {"notes": ["Within 1.5 eV of the Fermi level the density of states, per eV and atom and averaged over about 0.1 eV, is highest (2.15) at +1.30 eV. Within 1.5 eV of the Fermi level it is lowest (0.27) at +0.05 eV."]}, "run_times": {"this_property": ["Our DFT code, r²SCAN single point with density of states (8 atoms, 10×10×10 k-mesh, 19×19×19 k-mesh for the density of states, spin-polarised): 94 s on 16 vCPUs (AMD EPYC)."]}}